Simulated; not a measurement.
{"formula": "K4Mn2O7", "space_group": "C2/m", "property": "electric field gradients and quadrupole couplings", "method": {"name": "r²SCAN+U (U = 1.7 eV on Mn)", "program": "dft", "known_error": "In our tests on 74 crystals, none a known magnet or with a U, 83 quadrupole couplings lay typically 10% from the measured ones, but small ones can be far off, and in four salts with nearly degenerate d orbitals Fe's Mössbauer splittings were mostly 1.6 to 3 times too large."}, "notes": ["The gradients are for atoms at rest. Vzz is the tensor's principal value of largest size. A coupling is the size of eQVzz/h, for the isotope's tabulated quadrupole moment Q (Stone, IAEA, INDC(NDS)-0833, 2021). A site's number counts its element's sites in the structure's order.", "The gradients are those of the magnetic state, whose order, uneven filling of the orbitals or slight distortion can give a site a gradient or an asymmetry that the structure's symmetry forbids. Where it makes a site's atoms differ, the largest is given. An NQR line leaves out the hyperfine field of that order, which would split it.", "The remaining notes are on the crystal's structure and ground state.", "In our tests on oxides, the gap in r²SCAN with a U missed measured ones by 0.5 eV on average, and was about as often too wide as too narrow.", "r²SCAN+U can choose the wrong magnetic order, or give one to a crystal that really has none."], "caution": "Some of these results are doubtful; see the notes after them.", "structure": {"cell": {"a": 10.228, "b": 6.166, "c": 7.124, "beta": 103.01}, "sites": [["K", "2a", 0, 0, 0], ["K", "2c", 0, 0, 0.5], ["K", "4i", 0.3257, 0, 0.2947], ["Mn", "4i", 0.3635, 0, 0.7985], ["O", "2b", 0, 0.5, 0], ["O", "4i", 0.2169, 0, 0.8613], ["O", "8j", 0.1146, 0.2779, 0.324]], "relaxed_in": "r²SCAN+U (U = 1.7 eV on Mn)", "starting_structure": "a guess, made by putting other elements into another crystal's structure, and relaxing or resizing it with learned potentials"}, "values": {"sites": {"K1": {"Vzz_1e21_V_per_m2": -1.61, "asymmetry": 0.22, "isotope": "39K", "quadrupole_coupling_size_MHz": 2.35, "highest_NQR_line_MHz": 1.18}, "K2": {"Vzz_1e21_V_per_m2": 3.38, "asymmetry": 0.41, "isotope": "39K", "quadrupole_coupling_size_MHz": 4.93, "highest_NQR_line_MHz": 2.53}, "K3": {"Vzz_1e21_V_per_m2": -1.08, "asymmetry": 0.36, "isotope": "39K", "quadrupole_coupling_size_MHz": 1.57, "highest_NQR_line_MHz": 0.801}, "Mn": {"Vzz_1e21_V_per_m2": 1.4, "asymmetry": 0.89, "Vzz_axis": "at 87° to its shortest bond (to O)", "isotope": "55Mn", "quadrupole_coupling_size_MHz": 11.2, "highest_NQR_line_MHz": 3.02}, "O1": {"Vzz_1e21_V_per_m2": 10.7, "asymmetry": 0.1, "isotope": "17O", "quadrupole_coupling_size_MHz": 6.65, "highest_NQR_line_MHz": 1.99}, "O2": {"Vzz_1e21_V_per_m2": 6.37, "asymmetry": 0.1, "isotope": "17O", "quadrupole_coupling_size_MHz": 3.95, "highest_NQR_line_MHz": 1.18}, "O3": {"Vzz_1e21_V_per_m2": 7.18, "asymmetry": 0.16, "isotope": "17O", "quadrupole_coupling_size_MHz": 4.45, "highest_NQR_line_MHz": 1.33}}}, "ground_state": {"method": "r²SCAN+U", "program": "dft", "energy_above_hull_meV_per_atom": 39, "magnetic_order": "antiferromagnetic"}, "notes_on_the_results": {"notes": ["By Löwdin's projections, Mn's d orbitals hold 5.11 electrons, and dxy + dx²−y² − (dxz + dyz)/2 − dz² is −0.02, with z along the axis of Vzz. These counts move charge from anions to cations, so they compare only between sites with like neighbours, and to about 0.03 electron. A positive imbalance makes Vzz more positive, but uneven p orbitals, which aren't counted, often outweigh it.", "Where the asymmetry is near 1, Vzz's sign and axis say little.", "The remaining notes are on the crystal's structure and ground state.", "The electrons with a U may settle in several states, and this is the lowest that a search found in this cell."]}, "run_times": {"this_property": ["r²SCAN+U single point with electric field gradients (13 atoms, 192 k-points, spin-polarised): 43 s on 16 vCPUs (Intel Xeon).", "r²SCAN+U single point (13 atoms, 192 k-points, spin-polarised): 64 s on 16 vCPUs (Intel Xeon).", "Together these used 29 vCPU-minutes."]}}